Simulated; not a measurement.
{"formula": "Y2Hf2O5Se2", "space_group": "I4/mmm", "property": "point defect", "of": {"defect": "Mg on Y's site"}, "method": {"name": "HSE06 supercell at one k-point, with the atoms held where r²SCAN left them after a search in PBEsol, and corrected for its size", "program": "VASP 6.6.1, with our DFT code for the band gap and the permittivities, and pydefect 0.10.1 for the correction", "known_error": "Only two deep acceptors' levels were checked, which were 0.06 and 0.13 eV deeper than measured; it binds localised holes less deeply than our study in r²SCAN, by up to 2 eV in the widest gaps."}, "notes": ["Charges from +1 to −1 were calculated, in a supercell of 99 atoms whose images lie 11.8 Å apart. There, at one mean-value k-point, away from Γ, VASP relaxed nine defect structures with PBEsol, and then, with r²SCAN, the best at each charge that the defect held. A relaxation stops, often at its first step in the second functional, once it is predicted to gain under 4 meV more in the first or 8 meV in the second, and that gain is counted. One that runs out of steps may have up to 50 meV left. The size correction (after Kumagai and Oba) uses a static permittivity of 13.2 to 16.7 by axis.", "Only the nearest neighbours are listed, so longer bonds may be left out.", "The remaining notes are on the crystal's structure and ground state.", "The gap in r²SCAN is typically 20 to 30% too narrow, by our tests.", "With spin–orbit coupling a gap in r²SCAN is usually too narrow, so it needn't be nearer the real one than the gap without."], "caution": "Some of these results are doubtful; see the notes after them.", "structure": {"cell": {"a": 3.944, "c": 24.362}, "sites": [["Y", "4e", 0, 0, 0.3343], ["Hf", "4e", 0, 0, 0.0796], ["O", "2a", 0, 0, 0], ["O", "8g", 0, 0.5, 0.1031], ["Se", "4e", 0, 0, 0.2065]], "relaxed_in": "r²SCAN", "starting_structure": "a calculated one, made by putting other elements into a structure from the Materials Project or the Crystallography Open Database and relaxing it with the learned potential PET-OMat"}, "values": {"host_band_gap_eV": 3.1, "stable_charges": [0, -1], "further_charges_may_be_stable": true, "transition_levels": [{"charges": "0/-1", "above_valence_band_eV": 0.04, "below_conduction_band_eV": 3.06, "kind": "shallow acceptor"}]}, "ground_state": {"method": "r²SCAN", "program": "our DFT code", "energy_above_hull_meV_per_atom": 35, "magnetic_order": "none"}, "notes_on_the_results": {"notes": ["VASP then ran HSE06 on two of the defect's structures and on the perfect cell, with the atoms held. Those are the states that were stable in r²SCAN or might become so, and the hybrid hasn't tested any other charge. The valence-band top is the perfect cell's highest level, moved by r²SCAN's step from its k-point to the true top, and the gap of 3.1 eV is HSE06's by our DFT code. These values leave out spin–orbit coupling, which narrows the ground state's gap by 0.14 eV.", "As the Fermi level rises through the gap, the defect's charge goes from 0 to −1. (0/−1) is shallow: no deeper state of its hole was found, and a hydrogen-like model with a calculated band mass of 0.76 free-electron masses binds it by roughly 0.044 eV. No positive state was found to be stable in the gap (but no starting structure put a second hole into the first one's distortion).", "Counting from the valence-band top, the study from r²SCAN's energies, in the same gap, has (0/−1) at 0.13 eV. That study's energy at a charge of 0 isn't plain r²SCAN's, whose self-interaction tends to spread a carrier. The trapped hole's energy is taken from its orbital, as calculated in the same structure without that carrier.", "At a charge of −1, it has 5 Se at 2.54 to 2.71 Å, where Y had 4 O at 2.49 Å and 5 Se at 2.96 to 3.12 Å (of which 4 O are now 3.22 to 3.26 Å away), and lies 0.7 Å off the site.", "A shallow level's depth isn't the hybrid's own, since the model takes its mass and permittivity from the study in r²SCAN. HSE06 often makes so wide a gap too narrow, by a few tenths of an eV or, in the widest, by over 2 eV, so levels may lie further from one edge or both than is given, and one just inside the true gap may be missed."]}, "run_times": {"this_property": ["Our DFT code, HSE06 single point (11 atoms, 49 k-points): 27 s on 16 vCPUs (AMD EPYC).", "Our DFT code, r²SCAN single point with band energies (11 atoms, 144 k-points, bands at 4 k-points): 10 s on 4 vCPUs (AMD EPYC).", "Our DFT code, r²SCAN DFPT Γ-point phonons, permittivity and Born charges with their ground state (11 atoms, 100 k-points, further k-points of its own for the field's response): 35 s on 16 vCPUs (AMD EPYC).", "pydefect, finite-size charge corrections, 18 runs: 2 to 7 s each on 4 vCPUs (AMD EPYC), summing to 60 s.", "Its runs, timed or not, include those on the perfect crystal, and the semilocal search for the defect's structures."]}}